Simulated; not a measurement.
{"formula": "MnRhCuGa", "space_group": "F-43m", "property": "orbital make-up of the electronic states", "method": {"name": "r²SCAN, with Löwdin's projections of the states", "program": "our DFT code", "known_error": "In our tests on 61 crystals, our DFT code and VASP agreed within 0.05 eV on a centre and 1 point on a share nine times in ten, but another choice of orbitals often changes a share by 10 to 60% of itself, and typically moves a centre by 0.1 eV, or by 0.3 for an early metal's d and 0.7 for a metal's p."}, "notes": ["Our DFT code projects the states on free atoms' orbitals, made orthogonal by Löwdin's method, and our own script averages over energy, so counts and shares are approximate.", "A shell's centre is the mean energy of the middle 80% of its filled states, over all its element's atoms, and its marks are the means around their 10% and 90% points. Its count includes its share of the bonds, so a formally empty shell has one too.", "Energies are from the Fermi level, and states are counted down to −12 eV, or −17 for Ga 4s and Ga 4p. A shell may have gaps between its marks, so its centre is a mean and needn't be a level. Weight in a distant band can pull a mark far out, and the centre too.", "Densities of states are of both spins, and are converged to about 5%, except beside narrow peaks and in dips. Those at the Fermi level are averaged over about 0.1 eV, so beside a steep edge they take in its tail.", "The rest of the states lies in shells that aren't named, such as most elements' outer s, or in no orbital, as between the atoms. Most metals' empty p shells aren't projected on, so their neighbours' counts and shares take in part of that weight.", "The remaining notes are on the crystal's structure and ground state.", "r²SCAN can give a metal moments that are too large, or that the real one lacks, and can choose the wrong order."], "caution": "The crystal's structure or ground state is in some doubt; see the notes after the results.", "structure": {"cell": {"a": 5.99}, "sites": [["Mn", "4a", 0, 0, 0], ["Rh", "4c", 0.25, 0.25, 0.25], ["Cu", "4d", 0.75, 0.75, 0.75], ["Ga", "4b", 0.5, 0.5, 0.5]], "relaxed_in": "r²SCAN", "starting_structure": "a calculated one from the Open Quantum Materials Database"}, "values": {"filled_shells": {"Mn 3d": {"electrons_per_atom": 5.5, "centre_eV": -3.09, "lower_mark_eV": -4.9, "upper_mark_eV": -1.2}, "Rh 4d": {"electrons_per_atom": 8.5, "centre_eV": -2.84, "lower_mark_eV": -5.0, "upper_mark_eV": -1.1}, "Cu 3d": {"electrons_per_atom": 9.7, "centre_eV": -3.43, "lower_mark_eV": -4.5, "upper_mark_eV": -2.2}, "Ga 4s": {"electrons_per_atom": 1.2, "centre_eV": -7.51, "lower_mark_eV": -9.3, "upper_mark_eV": -2.5}, "Ga 4p": {"electrons_per_atom": 2.7, "centre_eV": -3.86, "lower_mark_eV": -6.4, "upper_mark_eV": -0.6}}, "states_at_the_fermi_level_per_eV_per_atom": 0.39, "mean_states_per_eV_per_atom_in_ranges_from_the_fermi_level": {"−1.5 to 0 eV": 0.58, "−0.3 to 0 eV": 0.51, "0 to 0.3 eV": 0.34, "0 to 1.5 eV": 0.44}, "shares_at_the_fermi_level_percent": {"Rh 4d": 31, "Ga 4p": 25, "Mn 3d": 21, "Cu 3d": 8, "Ga 4s": 3, "the rest": 13}, "states_at_the_fermi_level_per_eV_per_atom_of_its_element": {"Mn 3d": 0.33, "Rh 4d": 0.49, "Cu 3d": 0.12, "Ga 4s": 0.046, "Ga 4p": 0.4}}, "ground_state": {"method": "r²SCAN", "program": "our DFT code", "energy_above_hull_meV_per_atom": 70, "magnetic_order": "antiferromagnetic"}, "notes_on_the_results": {"notes": ["Within 1.5 eV of the Fermi level the density of states, per eV and atom and averaged over about 0.1 eV, is highest (1.25) at −1.35 eV. It stays above half of that from −1.53 to −1.23 eV, which reaches beyond those 1.5 eV. Within 1.5 eV of the Fermi level it is lowest (0.30) at the upper end of that range.", "The remaining notes are on the crystal's structure and ground state.", "In its magnetic order, a distortion strains the crystal by up to 0.2% and shifts atoms by up to 0.03 Å, which is averaged out in the structure that is given."]}, "run_times": {"this_property": ["Our DFT code, r²SCAN single point with density of states (8 atoms, 10×10×10 k-mesh, 18×18×18 k-mesh for the density of states, spin-polarised): 74 s on 16 vCPUs (AMD EPYC)."]}}